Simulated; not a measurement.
{"formula": "TiSb(PO4)3", "space_group": "R3c", "property": "relaxed structure and formation energy", "method": {"name": "r²SCAN", "program": "dft", "known_error": "On oxides and halides in our tests, it missed measured formation enthalpies by 0.07 eV per atom and volumes by 1% on average. Its competing phases and elements may have used any of our builds. Put on one zero, their energies agreed within 0.13 meV per atom in nine of ten, but about one magnetic run in fifty ended in another state."}, "notes": ["A learned potential took the relaxation's first steps, and DFT finished it. No distortion of lower symmetry was looked for, except any that an order of spins or orbitals brings, so the crystal may be unstable against one.", "The values with spin–orbit coupling rest on a further run, with no atom moved. All the others leave it out.", "The hull is built from a list of measured and predicted phases of these elements, in the same method. Most of those were relaxed by a learned potential and then loosely by DFT, which in a few left the potential's cell as it was.", "In our tests the cohesive energies of 22 transition metals missed by 0.4 eV per atom on average, and a compound carries its elements' errors in proportion.", "A label such as O1 counts that element's sites, in the structure's order.", "Our list of phases has no other structure of this formula, so none was compared.", "The relaxed crystal is itself among the listed phases, one from the Materials Project.", "In a wide-gap oxide of Ti, V, Nb, Ta, Mo or W, the gap in r²SCAN is typically 0 to 15% below the measured edge of absorption, by our tests."], "values": {"formation_energy_eV_per_atom": -2.384, "energy_above_hull_meV_per_atom": 0, "cohesive_energy_eV_per_atom": 5.41, "band_gap_eV": 3.37, "gap_is_direct": true, "least_direct_gap_eV": 3.37, "density_g_per_cm3": 3.27, "volume_Å3_per_atom": 13.58, "magnetic_order": "none", "formation_energy_with_spin_orbit_eV_per_atom": -2.381, "band_gap_with_spin_orbit_eV": 3.37, "least_direct_gap_with_spin_orbit_eV": 3.37, "dimensions_of_bonding": 3, "is_polar": true, "nearest_neighbours_Å": {"P–O": 1.51, "Ti–O": 1.91, "Sb–O": 1.94}, "neighbours": {"Ti": "6 O (3 at 1.91 and 3 at 1.95 Å) [TiO₆ octahedron]", "Sb": "6 O (3 at 1.94 and 3 at 1.95 Å) [SbO₆ octahedron, angles 86 to 93°]", "P": "4 O at 1.51 to 1.55 Å", "O1 and O4": "1 P at 1.51 to 1.52 Å and 1 Ti at 1.91 to 1.95 Å (P–O–Ti 155 to 158°)", "O2 and O3": "1 P at 1.54 to 1.55 Å and 1 Sb at 1.94 to 1.95 Å (P–O–Sb 146 to 149°)"}, "lowest_mixture_of_other_formulas": [{"formula": "TiP2O7", "space_group": "P2_1/c", "share_of_atoms": 0.588, "formation_energy_eV_per_atom": -2.691, "structure_is_by_analogy": true}, {"formula": "SbO(PO4)", "space_group": "C2/c", "share_of_atoms": 0.412, "formation_energy_eV_per_atom": -1.939, "structure_is_from": "the Materials Project"}], "energy_above_that_mixture_meV_per_atom": -3}, "structure": {"cell": {"a": 8.542, "c": 21.921}, "sites": [["Ti", "6a", 0, 0, 0.0019], ["Sb", "6a", 0, 0, 0.2169], ["P", "18b", 0.0498, 0.3804, 0.277], ["O", "18b", 0.0246, 0.1951, 0.555], ["O", "18b", 0.0323, 0.1926, 0.2715], ["O", "18b", 0.1679, 0.4568, 0.3351], ["O", "18b", 0.1623, 0.4682, 0.6204]], "relaxed_in": "r²SCAN", "before_relaxation": {"source": "a calculated one from the Materials Project", "space_group": "R3c", "cell": {"a": 8.638, "c": 21.843}, "sites": [["Ti", "6a", 0, 0, 0], ["Sb", "6a", 0, 0, 0.2188], ["P", "18b", 0.0499, 0.38, 0.277], ["O", "18b", 0.0169, 0.1917, 0.554], ["O", "18b", 0.0334, 0.1924, 0.2749], ["O", "18b", 0.1616, 0.4582, 0.3367], ["O", "18b", 0.1621, 0.4694, 0.6178]]}}, "notes_on_the_results": {"notes": ["Through its 6 O, Ti shares corners with 6 P. Through its 6 O, Sb shares corners with 6 P. Through its 4 O, P shares corners with 2 Ti and 2 Sb.", "The formation energy is relative to ω-Ti (lower in r²SCAN than its usual form), rhombohedral Sb, black P (measured enthalpies usually start from red P or else from white P, which lies higher) and O₂ molecules.", "No moments survive from a start with parallel spins.", "The band gap is direct, at Γ."]}, "run_times": {"relaxation_and_ground_state": ["The learned potential PET-MAD, first guess at the structure, which DFT may not use (34 atoms): 20 s on 4 vCPUs (AMD EPYC).", "r²SCAN single point, 2 runs (34 atoms): 15 s (16 k-points) and 49 s (3×3×3 k-mesh, spin-polarised) on 4 vCPUs (AMD EPYC).", "r²SCAN single point (34 atoms, 108 k-points): 15 s on 16 vCPUs (AMD EPYC).", "r²SCAN relaxation (34 atoms, 3×3×3 k-mesh, 9 steps): 23 s on 16 vCPUs (AMD EPYC).", "r²SCAN single point with band energies (34 atoms, 3×3×3 k-mesh, bands at 35 k-points): 19 s on 16 vCPUs (AMD EPYC).", "r²SCAN single point with band energies (34 atoms, 3×3×3 k-mesh, bands at 3 k-points): 25 s on 4 vCPUs (AMD EPYC).", "r²SCAN+SOC single point with band energies (34 atoms, 16 k-points, bands at 9 k-points): 27 s on 16 vCPUs (AMD EPYC).", "Together these used 30 vCPU-minutes."]}}